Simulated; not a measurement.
{"formula": "La2WO6", "space_group": "P2_12_12_1", "property": "lattice thermal conductivity", "of": {"temperature_K": 300}, "method": {"name": "the phonons' Boltzmann equation with three-phonon, four-phonon and isotope scattering, and wave-like tunnelling between branches, on forces from r²SCAN", "program": "The DFT code, phono3py 4.13 and FourPhonon 1.3, with our own scripts for the force constants", "known_error": "In our test of r²SCAN near 300 K on 7 crystals with such strongly damped phonons, it was typically a factor of 1.4 from the measured value, and mostly too low."}, "notes": ["The crystal is taken as perfectly ordered, and any mixing of its elements on one kind of site, as in a solid solution, would usually lower the conductivity, and greatly if their masses differ widely.", "The conductivity is a mean over directions, for the perfect lattice as it is at 0 K, whether or not that survives to this temperature.", "The force constants were fitted to the forces in 70 randomly displaced supercells, with Born charges found by perturbation theory with r²SCAN.", "The strongest bonds set the cubic forces' share, which says little of a loosely held atom.", "The carriers' medians are weighted by the heat that each mode carries, and that of the free path needn't be the product of the other two. These medians follow whichever modes still carry the heat, so more scattering can raise them.", "Branches are counted from the lowest at each wavevector.", "The phonons' mesh has 45 wavevectors, and a listed mode's share of the heat is that of all its equivalent wavevectors together. The modes nearest Γ also stand for the longer waves that the mesh misses, so their shares, and those of the lowest frequencies, depend on the mesh.", "Tunnelling between branches is in the conductivity, and is left out of the shares of the heat and of the medians.", "An element's sites are numbered in the order in which the structure lists them.", "Wavevectors q are in the reciprocal axes of the conventional cell.", "The values leave out spin–orbit coupling.", "The remaining notes are on the crystal's structure and ground state.", "In a wide-gap oxide of Ti, V, Nb, Ta, Mo or W, the gap in r²SCAN is typically 0 to 15% below the measured edge of absorption, by our tests."], "caution": "Some of these results are doubtful; see the notes after them.", "values": {"conductivity_W_per_m_K": 0.86, "conductivity_by_axis_W_per_m_K": {"a": 0.94, "b": 0.73, "c": 0.9}, "isotopically_pure_conductivity_W_per_m_K": 0.87, "conductivity_in_100_nm_grains_W_per_m_K": 0.83, "conductivity_by_axis_within_one_100_nm_grain_W_per_m_K": {"a": 0.91, "b": 0.73, "c": 0.86}, "frequency_below_which_heat_is_carried_in_100_nm_grains_cm-1": {"50%": 54, "90%": 340}, "percent_of_heat_by_the_lowest_three_branches_in_100_nm_grains": 37, "lattice_thermal_diffusivity_mm2_per_s": 0.36, "isochoric_heat_capacity_MJ_per_m3_K": 2.36, "heat_carriers": {"median_free_path_nm": 2.2, "median_speed_km_per_s": 1.3, "median_lifetime_ps": 1.7, "percent_of_heat_capacity_that_carries_half_the_heat": 0.98}, "frequency_below_which_heat_is_carried_cm-1": {"50%": 50, "90%": 315}, "percent_of_heat_by_frequency_cm-1": {"0 to 50": 50, "50 to 100": 24, "100 to 150": 9, "150 to 200": 3, "200 to 250": 2, "250 to 300": 2, "300 to 350": 2, "350 to 400": 1, "400 to 450": 1, "450 to 500": 2, "over 500": 4}, "percent_of_heat_by_branch": {"1": 11, "2": 30, "3": 1, "4": 2, "5": 3, "6": 4, "7 to 216": 49}, "modes_that_carry_the_most_heat": [{"branch": 2, "at": "q = (0, 0, 1/3)", "equivalent_wavevectors": 2, "frequency_cm-1": 23, "speed_km_per_s": 2.5, "lifetime_ps": 16, "percent_of_heat": 12.2}, {"branch": 2, "at": "q = (1/5, 0, 0)", "equivalent_wavevectors": 2, "frequency_cm-1": 24, "speed_km_per_s": 2.6, "lifetime_ps": 8.7, "percent_of_heat": 7.2}, {"branch": 2, "at": "q = (0, 1/3, 0)", "equivalent_wavevectors": 2, "frequency_cm-1": 26, "speed_km_per_s": 2.3, "lifetime_ps": 5.2, "percent_of_heat": 4.5}, {"branch": 2, "at": "q = (1/5, 0, 1/3)", "equivalent_wavevectors": 4, "frequency_cm-1": 34, "speed_km_per_s": 2.3, "lifetime_ps": 2.6, "percent_of_heat": 3.0}, {"branch": 7, "at": "q = (0, 0, 1/3)", "equivalent_wavevectors": 2, "frequency_cm-1": 46, "speed_km_per_s": 3.9, "lifetime_ps": 1.5, "percent_of_heat": 2.8}, {"branch": 6, "at": "q = (1/5, 0, 0)", "equivalent_wavevectors": 2, "frequency_cm-1": 50, "speed_km_per_s": 2.7, "lifetime_ps": 3.0, "percent_of_heat": 2.7}, {"branch": 1, "at": "q = (1/5, 0, 1/3)", "equivalent_wavevectors": 4, "frequency_cm-1": 29, "speed_km_per_s": 2.3, "lifetime_ps": 2.0, "percent_of_heat": 2.4}, {"branch": 1, "at": "q = (0, 0, 1/3)", "equivalent_wavevectors": 2, "frequency_cm-1": 19, "speed_km_per_s": 2.1, "lifetime_ps": 4.3, "percent_of_heat": 2.3}], "heat_capacity_weighted_anharmonic_linewidth_percent_of_frequency": 4.5, "cubic_forces_at_classical_thermal_displacements_percent_of_harmonic": 15, "four_phonon_percent_of_heat_carrying_phonons_scattering": 15, "tunnelling_percent_of_conductivity": 70}, "structure": {"cell": {"a": 7.517, "b": 10.39, "c": 12.809}, "sites": [["La", "4a", 0.02, 0.2229, 0.4131], ["La", "4a", 0.0676, 0.0844, 0.9154], ["La", "4a", 0.2367, 0.0476, 0.1739], ["La", "4a", 0.2387, 0.5544, 0.3657], ["W", "4a", 0.0353, 0.3778, 0.1308], ["W", "4a", 0.051, 0.7287, 0.819], ["O", "4a", 0.0011, 0.2928, 0.8162], ["O", "4a", 0.0227, 0.5576, 0.7701], ["O", "4a", 0.0256, 0.2033, 0.081], ["O", "4a", 0.0286, 0.9433, 0.0704], ["O", "4a", 0.0496, 0.5451, 0.2069], ["O", "4a", 0.0986, 0.9474, 0.4814], ["O", "4a", 0.1514, 0.2485, 0.6107], ["O", "4a", 0.1746, 0.6571, 0.9351], ["O", "4a", 0.1747, 0.3042, 0.2485], ["O", "4a", 0.1768, 0.8821, 0.8505], ["O", "4a", 0.1788, 0.8518, 0.2943], ["O", "4a", 0.2509, 0.5897, 0.5556]], "relaxed_in": "r²SCAN", "starting_structure": "a calculated one from the Materials Project"}, "ground_state": {"method": "r²SCAN", "program": "dft", "energy_above_hull_meV_per_atom": 7, "magnetic_order": "none"}, "notes_on_the_results": {"notes": ["The conductivity would be 8% higher without four-phonon scattering, and unchanged in the relaxation-time approximation.", "Our own correction for the longest sound waves, which phono3py's mesh samples poorly, gives 5% of the conductivity.", "The grains' walls are taken to scatter every phonon. The conductivity in grains includes 0.60 W/(m K) of tunnelling, which was calculated again with the walls' scattering added to the modes' widths. The values by axis within one grain include tunnelling.", "Tunnelling isn't calculated again for the mean values without four-phonon scattering and with one isotope of each element, but is held at 0.60 W/(m K).", "By the fitted force constants, the lowest optical mode at Γ is 40 cm⁻¹, with 60% of its kinetic energy on La (29% on La3 and 24% on La4), 30% on O and 10% on W; and the lowest mode of the waves that double the cell, at q = (0, 0, 1/2), is 27 cm⁻¹, moving the atoms mostly along b, with 57% of its kinetic energy on La (17% on La4 and 17% on La3), 26% on W (15% on W2 and 11% on W1) and 17% on O. Under 40 cm⁻¹ the fit can be off by tens of cm⁻¹, and can hide a weak instability. A mode can be low because its atoms are heavy, so these shares needn't show which atom is held most loosely.", "At 300 K its phonons are strongly damped. Heat then also shifts their frequencies, which is left out, and can change the value by a third or more.", "A separate calculation of its harmonic spectrum, by frozen waves, found no imaginary mode at its own wavevectors.", "The remaining notes are on the crystal's structure and ground state.", "The crystal lies 7 meV per atom above another structure of this formula, one from the Materials Project in space group P2_12_12_1 too but with its atoms arranged differently."]}, "run_times": {"this_property": ["Drawing of randomly displaced supercells: 13 s on 4 vCPUs (AMD EPYC).", "r²SCAN single point, 56 runs: from 42 s (216 atoms, 1 k-point) to 10 min (288 atoms, 2 k-points) on 4 vCPUs, summing to 3.4 h.", "r²SCAN single point, 16 runs: from 52 s (216 atoms, 4 k-points) to 4.1 min (360 atoms, 2 k-points) on 16 vCPUs, summing to 33 min.", "r²SCAN single point, 2 runs: 4 s (360 atoms, 1 k-point) and 5 s (216 atoms, 4 k-points) on one H100 GPU.", "r²SCAN DFPT permittivity and Born charges with their ground state (72 atoms, 12 k-points, further k-points of its own for the field's response): 7 s on one H100 GPU.", "phono3py and FourPhonon, phonon Boltzmann transport with three-phonon scattering and randomly sampled four-phonon processes, after a fit of force constants to given forces (72 atoms, 45 three-phonon q-points): 44 min on 32 vCPUs (Intel Xeon).", "Together these used 46 vCPU-hours and 16 s of an H100."]}}